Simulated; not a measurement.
{"formula": "Fe3W4N8", "space_group": "C2/m", "property": "electric field gradients and quadrupole couplings", "method": {"name": "r²SCAN", "program": "dft", "known_error": "In our tests on 74 crystals, none a known magnet or with a U, 83 quadrupole couplings lay typically 10% from the measured ones, but small ones can be far off, and in four salts with nearly degenerate d orbitals Fe's Mössbauer splittings were mostly 1.6 to 3 times too large."}, "notes": ["The gradients are for atoms at rest. Vzz is the tensor's principal value of largest size. A coupling is the size of eQVzz/h, for the isotope's tabulated quadrupole moment Q (Stone, IAEA, INDC(NDS)-0833, 2021). A site's number counts its element's sites in the structure's order.", "Spin–orbit coupling is left out, which can move the gradients at and beside W. In our tests it moved some heavy elements' by next to nothing, and Bi's in Bi₂Se₃ by over half.", "We haven't compared a gradient at W1 and W2 with measurement, so the known error doesn't cover it.", "The gradients are those of the magnetic state, whose order, uneven filling of the orbitals or slight distortion can give a site a gradient or an asymmetry that the structure's symmetry forbids. Where it makes a site's atoms differ, the largest is given. An NQR line leaves out the hyperfine field of that order, which would split it.", "The remaining notes are on the crystal's structure and ground state.", "r²SCAN can give a metal moments that are too large, or that the real one lacks, and can choose the wrong order."], "caution": "Some of these results are doubtful; see the notes after them.", "structure": {"cell": {"a": 21.871, "b": 2.884, "c": 4.971, "beta": 101.86}, "sites": [["Fe", "2a", 0, 0, 0], ["Fe", "4i", 0.2516, 0, 0.2529], ["W", "4i", 0.1245, 0, 0.134], ["W", "4i", 0.381, 0, 0.3683], ["N", "4i", 0.0641, 0, 0.7562], ["N", "4i", 0.1833, 0, 0.8518], ["N", "4i", 0.316, 0, 0.6417], ["N", "4i", 0.4362, 0, 0.7632]], "relaxed_in": "r²SCAN", "starting_structure": "a calculated one from the Materials Project"}, "values": {"sites": {"Fe1": {"Vzz_1e21_V_per_m2": -6.52, "asymmetry": 0.63}, "Fe2": {"Vzz_1e21_V_per_m2": null}, "W1": {"Vzz_1e21_V_per_m2": -8.04, "asymmetry": 0.06}, "W2": {"Vzz_1e21_V_per_m2": -3.94, "asymmetry": 0.78}, "N1": {"Vzz_1e21_V_per_m2": 1.43, "asymmetry": 0.08, "Vzz_axis": "at 30° to its shortest bond (to Fe)", "isotope": "14N", "quadrupole_coupling_size_MHz": 0.705, "highest_NQR_line_MHz": 0.544}, "N2": {"Vzz_1e21_V_per_m2": -0.76, "asymmetry": 0.21, "Vzz_axis": "at 18° to its shortest bond (to W)", "isotope": "14N", "quadrupole_coupling_size_MHz": 0.374, "highest_NQR_line_MHz": 0.3}, "N3": {"Vzz_1e21_V_per_m2": 0.61, "asymmetry": 0.92, "Vzz_axis": "at 85° to its shortest bond (to W)", "isotope": "14N", "quadrupole_coupling_size_MHz": 0.3, "highest_NQR_line_MHz": 0.295}, "N4": {"Vzz_1e21_V_per_m2": -1.6, "asymmetry": 0.7, "Vzz_axis": "at 78° to its shortest bond (to W)", "isotope": "14N", "quadrupole_coupling_size_MHz": 0.79, "highest_NQR_line_MHz": 0.73}}}, "ground_state": {"method": "r²SCAN", "program": "dft", "energy_above_hull_meV_per_atom": 34, "magnetic_order": "ferrimagnetic"}, "notes_on_the_results": {"notes": ["In 10²¹ V/m², Vzz comes out as −3.46 (asymmetry 0.33) at Fe2. That isn't given as a value, since it changes much with the k-points.", "By Löwdin's projections, N1's p orbital along the axis of Vzz holds 1.35 electrons, and the two across it 1.40 each on average; N2's p orbital along the axis of Vzz holds 1.47 electrons, and the two across it 1.43 each on average; N4's p orbital along the axis of Vzz holds 1.43 electrons, and the two across it 1.40 each on average. These counts move charge from anions to cations, so they compare only between sites with like neighbours, and to about 0.03 electron. In our tests an imbalance of under 0.2 electron followed the gradient poorly.", "At Fe1, W1 and W2, a coarser mesh of k-points may change the gradient by up to a quarter, or by 0.04 × 10²¹ V/m² where it is small.", "Where the asymmetry is near 1, Vzz's sign and axis say little."]}, "run_times": {"this_property": ["r²SCAN single point with electric field gradients, 2 runs (15 atoms, spin-polarised): 88 s (640 k-points) and 4.0 min (1,625 k-points) on 16 vCPUs (Intel Xeon).", "r²SCAN single point (15 atoms, 640 k-points, spin-polarised): 1.9 min on 16 vCPUs (Intel Xeon).", "Together these used 1.9 vCPU-hours."]}}